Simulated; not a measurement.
{"material": "amorphous MgZnO₂ on 4H-SiC", "family": "amorphous insulators on GaN and silicon carbide", "design": {"channel": "4H-SiC", "host": "Mg", "guest": "Zn", "share": 0.5, "nitrogen": 0}, "what": "one cell of amorphous MgZnO₂", "formula": "Mg34Zn34O68", "method": "Quenched from the melt with the learned potential PET-MAD, which also gave the vibrations, and relaxed with its cell in r²SCAN (our DFT code). The gap with vibrations is from one snapshot, so its difference from the gap at rest is noisy. A gap is at Γ. It passes over one filled level for every 20 anions, and up to as many empty ones that are spread over fewer than ten atoms. The optical permittivity is from r²SCAN in VASP.", "check_against_measurements": {"summary": "Barriers for holes were compared with 18 photoemission values from three groups, mostly of simple oxides on GaN. A change of insulator within one group's values was 0.63 eV off, against 1.03 eV for predicting no change, but among the metal oxides alone it was hardly better than predicting no change. Barriers for electrons failed the same check (1.6 eV off, no better than no change), and oxynitrides, the interface's own dipole and the other properties are unchecked.", "properties": {"barrier for holes": {"bar": "missed, with an error in a change of 0.63 eV, where 0.5 was allowed and predicting no change gives 1.03", "least_change_taken_as_resolved": "0.65 eV"}}, "failed": {"barrier for electrons": "an error in a change of 1.63 eV, against a bar of 0.50 and 1.60 for predicting no change"}}, "known_limit": "Against 12 measured cases on GaN and SiC, ten of this method's conduction edges were within about 0.8 eV, as often high as low. MgO's was about 3 eV too low, and that of an oxide of Al and Ti 1.5 eV too high. So a change in the barrier for electrons between insulators was no better than predicting none.", "caveats": ["By our own rule, a cell is partly crystallised if its cations' strongest Bragg peak is over half a perfect crystal's. Glassy ones have 0.15 to 0.4 of it, and some lie between.", "The hybrid's gaps of these glasses can miss those of real films by about 2 eV either way. Silica's is 9.9 eV against a measured 8.9 (Afanas'ev and Stesmans, 2000), and MgO's barriers on GaN are 2.3 eV for holes and 0.1 for electrons, against a measured 1.2 and 2.8 (Supardan and colleagues, 2019)."], "quench_ps": 15.0, "partly_crystallised": false, "density_g_cm3": 4.15, "optical_permittivity_zz": 3.492, "gap_ev": {"r2scan": 1.879, "hse06": 3.018, "dielectric_dependent_pbe0": 4.09, "dielectric_dependent_pbe0_with_vibrations": 3.942}, "cations": {"Mg": {"anions_around": 4.412, "median_bond_angstrom": 2.011}, "Zn": {"anions_around": 4.0, "median_bond_angstrom": 1.991}}, "largest_force_left_ev_angstrom": 0.041, "structure_from_learned_potential": {"lattice_angstrom": [[11.844, 0.0, 0.0], [0.0, 11.844, 0.0], [0.0, 0.0, 11.844]], "sites_fractional": [["Zn", 0.7348, 0.5635, 0.1844], ["O", 0.816, 0.9644, 0.2304], ["Mg", 0.7886, 0.7998, 0.276], ["O", 0.581, 0.3252, 0.0447], ["O", 0.7857, 0.1784, 0.0176], ["Zn", 0.3224, 0.4551, 0.3348], ["O", 0.8026, 0.4155, 0.2041], ["Mg", 0.667, 0.8754, 0.7839], ["Mg", 0.4091, 0.5628, 0.7842], ["O", 0.4417, 0.1986, 0.4532], ["O", 0.8847, 0.4028, 0.9943], ["Mg", 0.3565, 0.8599, 0.4982], ["Mg", 0.1756, 0.5218, 0.1531], ["Zn", 0.0524, 0.1323, 0.7638], ["O", 0.5845, 0.0494, 0.0941], ["O", 0.5235, 0.0635, 0.6157], ["Zn", 0.4668, 0.7951, 0.9175], ["Zn", 0.5789, 0.7319, 0.389], ["O", 0.1739, 0.1275, 0.3496], ["Mg", 0.7462, 0.3334, 0.0708], ["O", 0.9434, 0.2249, 0.8392], ["O", 0.3758, 0.9533, 0.3588], ["Zn", 0.2795, 0.4274, 0.9569], ["O", 0.9025, 0.6422, 0.6365], ["Mg", 0.8659, 0.0283, 0.6272], ["O", 0.0121, 0.5772, 0.1328], ["O", 0.0859, 0.7865, 0.7782], ["O", 0.6567, 0.5997, 0.3254], ["O", 0.4452, 0.584, 0.6204], ["Mg", 0.8431, 0.3673, 0.3558], ["Zn", 0.9483, 0.9448, 0.3451], ["Zn", 0.6637, 0.9116, 0.5046], ["O", 0.645, 0.036, 0.3989], ["Mg", 0.404, 0.6154, 0.0577], ["O", 0.2891, 0.0271, 0.1135], ["O", 0.7506, 0.9133, 0.6411], ["Mg", 0.2515, 0.7023, 0.3481], ["Zn", 0.4337, 0.9748, 0.7151], ["Mg", 0.9294, 0.0311, 0.1243], ["Mg", 0.7334, 0.3318, 0.5786], ["O", 0.1378, 0.4795, 0.5876], ["Zn", 0.9601, 0.4193, 0.1514], ["O", 0.1241, 0.0548, 0.8999], ["Mg", 0.8462, 0.0835, 0.8772], ["Mg", 0.7007, 0.9616, 0.0068], ["O", 0.5714, 0.3462, 0.6208], ["Zn", 0.9177, 0.3812, 0.8109], ["Mg", 0.4887, 0.0459, 0.4488], ["Mg", 0.6755, 0.6571, 0.8817], ["O", 0.0352, 0.1643, 0.098], ["Zn", 0.6555, 0.9976, 0.2401], ["O", 0.7561, 0.771, 0.443], ["Zn", 0.9594, 0.682, 0.7826], ["Zn", 0.6454, 0.1193, 0.7169], ["Mg", 0.2172, 0.9865, 0.2718], ["O", 0.3225, 0.2614, 0.6792], ["Mg", 0.3823, 0.2435, 0.8406], ["O", 0.4796, 0.4374, 0.3807], ["O", 0.713, 0.2854, 0.4108], ["O", 0.676, 0.4884, 0.8394], ["Zn", 0.5643, 0.4737, 0.9687], ["Zn", 0.022, 0.914, 0.8846], ["O", 0.5199, 0.8237, 0.5152], ["O", 0.9302, 0.5131, 0.4042], ["O", 0.9614, 0.7783, 0.2985], ["O", 0.8702, 0.9499, 0.9899], ["Zn", 0.6127, 0.747, 0.1071], ["Zn", 0.7769, 0.5987, 0.4377], ["Mg", 0.3129, 0.2124, 0.3599], ["Mg", 0.7593, 0.547, 0.6946], ["O", 0.2398, 0.5763, 0.0015], ["O", 0.782, 0.7114, 0.1351], ["Zn", 0.2591, 0.9728, 0.8786], ["Mg", 0.8735, 0.7841, 0.0175], ["O", 0.2421, 0.7401, 0.5138], ["Zn", 0.0, 0.6237, 0.2942], ["O", 0.6873, 0.0322, 0.8545], ["Zn", 0.945, 0.2474, 0.9993], ["O", 0.4306, 0.223, 0.2335], ["Zn", 0.5339, 0.7229, 0.6483], ["Mg", 0.0902, 0.4167, 0.371], ["O", 0.2291, 0.8143, 0.2268], ["O", 0.7664, 0.1641, 0.6157], ["O", 0.6037, 0.8361, 0.252], ["O", 0.3624, 0.4786, 0.1683], ["Zn", 0.4359, 0.0856, 0.1467], ["Mg", 0.0501, 0.1515, 0.4652], ["Mg", 0.5473, 0.2852, 0.3618], ["Zn", 0.2862, 0.8588, 0.079], ["O", 0.257, 0.6212, 0.7528], ["O", 0.4158, 0.416, 0.861], ["O", 0.65, 0.8127, 0.9527], ["Zn", 0.1799, 0.705, 0.9035], ["Zn", 0.1857, 0.8129, 0.6563], ["Zn", 0.8027, 0.7637, 0.6052], ["O", 0.2982, 0.2702, 0.9959], ["Mg", 0.5083, 0.5515, 0.2645], ["O", 0.502, 0.8417, 0.7646], ["Mg", 0.4235, 0.3286, 0.111], ["O", 0.6837, 0.7033, 0.7194], ["O", 0.1719, 0.5642, 0.3203], ["Zn", 0.1364, 0.5192, 0.7447], ["Zn", 0.1887, 0.1433, 0.0297], ["O", 0.4364, 0.7788, 0.0911], ["O", 0.9462, 0.004, 0.7639], ["O", 0.0538, 0.9751, 0.2226], ["O", 0.9825, 0.2773, 0.3762], ["O", 0.3507, 0.0803, 0.8117], ["Zn", 0.0662, 0.8178, 0.1685], ["O", 0.4178, 0.6825, 0.3294], ["Mg", 0.4318, 0.8306, 0.2521], ["O", 0.8488, 0.6694, 0.9017], ["Zn", 0.2097, 0.3248, 0.5821], ["Mg", 0.5414, 0.4818, 0.5294], ["O", 0.2351, 0.3479, 0.4195], ["O", 0.1068, 0.3741, 0.2013], ["Mg", 0.4669, 0.2243, 0.6092], ["Zn", 0.2562, 0.1047, 0.6661], ["Zn", 0.5812, 0.3712, 0.7793], ["O", 0.0189, 0.5154, 0.8416], ["O", 0.5763, 0.5731, 0.1085], ["O", 0.049, 0.7907, 0.0062], ["O", 0.2942, 0.826, 0.9197], ["O", 0.7017, 0.5096, 0.5457], ["O", 0.5506, 0.2179, 0.8215], ["O", 0.9187, 0.0451, 0.4686], ["O", 0.2835, 0.9447, 0.6257], ["Mg", 0.7692, 0.1344, 0.4479], ["Mg", 0.0771, 0.2175, 0.247], ["O", 0.1143, 0.1776, 0.617], ["Mg", 0.9439, 0.5596, 0.9814], ["Mg", 0.6203, 0.1708, 0.9663], ["Mg", 0.28, 0.5975, 0.5859], ["O", 0.4929, 0.63, 0.9074], ["Zn", 0.9656, 0.5018, 0.572], ["O", 0.8626, 0.41, 0.6638]]}, "structure_after_r2scan": {"lattice_angstrom": [[11.518, 0.059, 0.085], [0.059, 12.007, -0.061], [0.085, -0.061, 11.971]], "sites_fractional": [["Zn", 0.7398, 0.5632, 0.1812], ["O", 0.8178, 0.9578, 0.2248], ["Mg", 0.7888, 0.7967, 0.2751], ["O", 0.5767, 0.328, 0.0419], ["O", 0.7841, 0.1814, 0.0133], ["Zn", 0.3193, 0.4571, 0.34], ["O", 0.7991, 0.413, 0.2056], ["Mg", 0.6704, 0.8737, 0.7831], ["Mg", 0.4101, 0.5652, 0.7853], ["O", 0.4406, 0.1988, 0.4517], ["O", 0.8858, 0.4036, 0.9969], ["Mg", 0.3535, 0.8613, 0.4991], ["Mg", 0.181, 0.519, 0.1562], ["Zn", 0.0529, 0.1354, 0.7612], ["O", 0.5864, 0.0511, 0.096], ["O", 0.5208, 0.0652, 0.6136], ["Zn", 0.4673, 0.7939, 0.9182], ["Zn", 0.5773, 0.7308, 0.3893], ["O", 0.1717, 0.1274, 0.3456], ["Mg", 0.7444, 0.3332, 0.0716], ["O", 0.9448, 0.2298, 0.8404], ["O", 0.3743, 0.9521, 0.3611], ["Zn", 0.2773, 0.4294, 0.9526], ["O", 0.908, 0.64, 0.6374], ["Mg", 0.8673, 0.0264, 0.6238], ["O", 0.0127, 0.5723, 0.1377], ["O", 0.0798, 0.7916, 0.7798], ["O", 0.6605, 0.6008, 0.3226], ["O", 0.4452, 0.5863, 0.6223], ["Mg", 0.8371, 0.369, 0.3567], ["Zn", 0.9491, 0.9437, 0.341], ["Zn", 0.6651, 0.9091, 0.5035], ["O", 0.6467, 0.0313, 0.3987], ["Mg", 0.4052, 0.616, 0.059], ["O", 0.2889, 0.0283, 0.1138], ["O", 0.7532, 0.9097, 0.6391], ["Mg", 0.2475, 0.7029, 0.3515], ["Zn", 0.4358, 0.9738, 0.714], ["Mg", 0.9333, 0.0268, 0.1206], ["Mg", 0.7365, 0.3289, 0.5802], ["O", 0.1444, 0.4816, 0.594], ["Zn", 0.9612, 0.4168, 0.1513], ["O", 0.1212, 0.0564, 0.9007], ["Mg", 0.846, 0.0877, 0.8755], ["Mg", 0.6976, 0.9621, 0.0026], ["O", 0.5705, 0.3486, 0.6216], ["Zn", 0.9123, 0.3845, 0.8148], ["Mg", 0.4865, 0.0468, 0.4486], ["Mg", 0.6764, 0.6562, 0.8797], ["O", 0.0321, 0.1641, 0.1011], ["Zn", 0.654, 0.9929, 0.2404], ["O", 0.7582, 0.7688, 0.4431], ["Zn", 0.9609, 0.6775, 0.7839], ["Zn", 0.6438, 0.1175, 0.7177], ["Mg", 0.2179, 0.9866, 0.2713], ["O", 0.321, 0.2604, 0.6799], ["Mg", 0.3802, 0.2444, 0.8386], ["O", 0.4801, 0.4392, 0.3819], ["O", 0.71, 0.2823, 0.413], ["O", 0.6792, 0.4874, 0.8365], ["Zn", 0.5672, 0.4746, 0.9679], ["Zn", 0.0193, 0.9168, 0.8811], ["O", 0.5192, 0.8218, 0.5177], ["O", 0.9326, 0.5097, 0.4051], ["O", 0.9655, 0.7758, 0.3001], ["O", 0.8726, 0.9506, 0.985], ["Zn", 0.6148, 0.7463, 0.1069], ["Zn", 0.7778, 0.5996, 0.4368], ["Mg", 0.3098, 0.2145, 0.3593], ["Mg", 0.7604, 0.5462, 0.6908], ["O", 0.2406, 0.576, 0.0036], ["O", 0.7858, 0.7096, 0.1342], ["Zn", 0.2611, 0.9742, 0.8778], ["Mg", 0.8712, 0.7852, 0.0142], ["O", 0.237, 0.743, 0.5167], ["Zn", 0.9996, 0.6216, 0.2967], ["O", 0.6845, 0.0307, 0.8531], ["Zn", 0.9475, 0.2475, 0.9987], ["O", 0.4283, 0.2274, 0.2329], ["Zn", 0.5339, 0.7242, 0.6486], ["Mg", 0.0858, 0.4151, 0.3691], ["O", 0.2344, 0.8139, 0.2287], ["O", 0.7663, 0.1624, 0.6141], ["O", 0.6038, 0.8336, 0.253], ["O", 0.3627, 0.4813, 0.1718], ["Zn", 0.4354, 0.0902, 0.149], ["Mg", 0.0487, 0.153, 0.4637], ["Mg", 0.5449, 0.2868, 0.3606], ["Zn", 0.2863, 0.8625, 0.0797], ["O", 0.2545, 0.6272, 0.7587], ["O", 0.4134, 0.4173, 0.854], ["O", 0.6544, 0.8123, 0.9522], ["Zn", 0.1791, 0.7076, 0.9062], ["Zn", 0.1787, 0.8189, 0.6573], ["Zn", 0.8067, 0.7606, 0.603], ["O", 0.2955, 0.2734, 0.994], ["Mg", 0.5085, 0.551, 0.2645], ["O", 0.5014, 0.8418, 0.7663], ["Mg", 0.4171, 0.3312, 0.112], ["O", 0.6862, 0.7017, 0.7194], ["O", 0.173, 0.5624, 0.3235], ["Zn", 0.143, 0.514, 0.7511], ["Zn", 0.1886, 0.1433, 0.0279], ["O", 0.4376, 0.7775, 0.0911], ["O", 0.946, 0.0096, 0.7605], ["O", 0.0562, 0.9698, 0.2175], ["O", 0.9777, 0.2769, 0.3768], ["O", 0.3514, 0.0817, 0.8103], ["Zn", 0.0676, 0.8121, 0.1681], ["O", 0.4177, 0.6828, 0.331], ["Mg", 0.4277, 0.8276, 0.2524], ["O", 0.8498, 0.6672, 0.9041], ["Zn", 0.2093, 0.3252, 0.5823], ["Mg", 0.541, 0.4815, 0.5303], ["O", 0.2309, 0.3472, 0.4211], ["O", 0.1101, 0.3721, 0.2035], ["Mg", 0.4682, 0.2258, 0.6054], ["Zn", 0.2577, 0.106, 0.6647], ["Zn", 0.5802, 0.3717, 0.7789], ["O", 0.0198, 0.5136, 0.845], ["O", 0.5789, 0.5726, 0.107], ["O", 0.0501, 0.7855, 0.0081], ["O", 0.2932, 0.83, 0.9225], ["O", 0.7055, 0.5078, 0.5426], ["O", 0.5532, 0.2202, 0.8213], ["O", 0.92, 0.0423, 0.4652], ["O", 0.2801, 0.9462, 0.6269], ["Mg", 0.7679, 0.1333, 0.4478], ["Mg", 0.0743, 0.2188, 0.2471], ["O", 0.1128, 0.1784, 0.6138], ["Mg", 0.947, 0.5607, 0.9861], ["Mg", 0.6179, 0.1732, 0.9656], ["Mg", 0.2764, 0.6045, 0.5915], ["O", 0.4949, 0.6297, 0.9079], ["Zn", 0.9702, 0.5003, 0.5725], ["O", 0.8657, 0.4086, 0.6644]]}, "run_times": ["r²SCAN and HSE06 on the channel's crystal in our DFT code (8 atoms): 8 s on 16 vCPUs (Intel Xeon).", "melt, quench and vibrations of the glass with PET-MAD, 6 runs (136 atoms): 1,378 to 4,436 s each on 4 vCPUs (AMD EPYC, Intel Xeon).", "r²SCAN relaxation of the glass in our DFT code, 6 runs (136 atoms): 295 to 636 s each on 16 vCPUs (AMD EPYC, Intel Xeon).", "levels of the glass in our DFT code, once with HSE06 and twice with dielectric-dependent PBE0, 6 runs (136 atoms): 418 to 1,185 s each on 16 vCPUs (AMD EPYC, Intel Xeon).", "melt and quench of the insulator on the channel with PET-MAD, 10 runs (308 atoms): 1,078 to 2,075 s each on 16 vCPUs (AMD EPYC, Intel Xeon).", "r²SCAN relaxation of the stack in our DFT code, 10 runs (404 atoms): 194 to 737 s each on 16 vCPUs (AMD EPYC, Intel Xeon)."]}